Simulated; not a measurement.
{"formula": "As4S3", "space_group": "Pnma", "property": "the elastic constants, and the bulk, shear and Young's moduli", "method": {"name": "small strains, starting from the crystal as relaxed in MS2", "program": "VASP 6.6.1", "run_in": "MS2", "as_run": ["VASP strained the relaxed crystal, in MS2."], "in_general": "The cell is strained slightly along each independent direction, its atoms are relaxed, and the elastic constants are read from the stresses, in the ground state's own method and magnetic order. The moduli are Hill's means for a dense polycrystal at 0 K. They say how a perfect crystal gives at first, and nothing of when it yields or breaks. Our DFT code, VASP or ABINIT gives the forces and stresses, and our own scripts fit the constants to them. Outside our DFT code they also relax the atoms, and they correct VASP's stress for its cutoff.", "caveats": ["The moduli of chains, molecules or separate atoms can depend strongly on how dispersion forces are treated. In our tests on seven such crystals, rVV10 multiplied r²SCAN's bulk modulus by 1.0 to 2.1, most in a noble gas and least in those with hydrogen bonds.", "Another known form has the same space group, so a measurement may be of that."]}, "notes": ["VASP strained the relaxed crystal, in MS2.", "The moduli of chains, molecules or separate atoms can depend strongly on how dispersion forces are treated. In our tests on seven such crystals, rVV10 multiplied r²SCAN's bulk modulus by 1.0 to 2.1, most in a noble gas and least in those with hydrogen bonds."], "values": {"bulk_modulus_in_GPa": 5, "shear_modulus_in_GPa": 3, "Young's_modulus_in_GPa": 6}, "structure": {"cell": {"a": 9.41, "b": 8.314, "c": 10.645}, "sites": [["As", "4c", 0.0114, 0.25, 0.0827], ["As", "4c", 0.1674, 0.25, 0.5518], ["As", "8d", 0.1556, 0.6011, 0.782], ["S", "4c", 0.3988, 0.25, 0.5991], ["S", "8d", 0.1689, 0.0483, 0.4135]], "relaxed_in": "MS2", "starting_structure": "a measured one from the Crystallography Open Database"}, "notes_on_the_results": {"notes": ["Elastic constants in GPa (atoms relaxed under strains of about 1%, x along a and y in the plane of a and b): C₁₁ = 8.5, C₁₂ = 3.4, C₁₃ = 4.0, C₂₂ = 5.8, C₂₃ = 2.9, C₃₃ = 6.8, C₄₄ = 3.3, C₅₅ = 3.9, C₆₆ = 2.5.", "A polycrystal, by Hill's mean: bulk modulus 4.5 GPa, shear modulus 2.5 GPa, Young's modulus 6.4 GPa, Poisson's ratio 0.27."]}, "run_times": {"this_calculation": ["The learned potential PET-OMat, finite-difference Hessian to precondition DFT's relaxation, 7 runs (28 atoms): 10 to 11 s each on 4 vCPUs, summing to 76 s.", "VASP, MS2 relaxation in a fixed cell for the elastic constants, 6 runs (28 atoms, 24 k-points): from 38 min (12 steps) to 80 min (19 steps) on 32 vCPUs, summing to 5.8 h.", "VASP, MS2 relaxation in a fixed cell for the elastic constants (28 atoms, 24 k-points, 10 steps): 75 min on 16 vCPUs (AMD EPYC).", "Together these used 205 vCPU-hours."]}}